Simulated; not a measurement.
{"formula": "Sc4In3Sn", "space_group": "Pmm2", "property": "relaxed structure and formation energy", "method": {"name": "r²SCAN", "program": "dft", "known_error": "On alloys and other crystals with few anions or none in our tests, it missed measured formation enthalpies by 0.05 eV per atom and volumes by 1.5% on average. Its competing phases and elements may have used any of our builds. Put on one zero, their energies agreed within 0.13 meV per atom in nine of ten, but about one magnetic run in fifty ended in another state."}, "notes": ["A learned potential took the relaxation's first steps, and DFT finished it. No distortion of lower symmetry was looked for, except any that an order of spins or orbitals brings, so the crystal may be unstable against one.", "The values with spin–orbit coupling rest on a further run, with no atom moved. All the others leave it out.", "The hull is built from a list of measured and predicted phases of these elements, in the same method. Most of those were relaxed by a learned potential and then loosely by DFT, which in a few left the potential's cell as it was.", "In our tests the cohesive energies of 22 transition metals missed by 0.4 eV per atom on average, and a compound carries its elements' errors in proportion.", "The states at the Fermi level are averaged over about 0.1 eV.", "A label such as Sc1 counts that element's sites, in the structure's order.", "The formation energy is relative to hcp Sc (ferromagnetic in r²SCAN, unlike the real metal; the moments lower that metal by about 40 meV per Sc atom), tetragonal In and grey Sn.", "Our list of phases has no other structure of this formula, so none was compared.", "r²SCAN puts grey tin, the reference for Sn, about 0.1 eV per atom too far below white tin, the metal (against the real difference in Mehl et al., arXiv:2010.07168). So a metal's formation energy can be about 0.1 eV too high for each Sn atom, as our fit to measured intermetallics also finds, with a wide scatter. That changes its energy above the hull only where elemental Sn is a competing phase."], "values": {"formation_energy_eV_per_atom": -0.503, "energy_above_hull_meV_per_atom": 96, "cohesive_energy_eV_per_atom": 3.82, "band_gap_eV": 0.0, "states_at_fermi_level_per_eV_per_atom": 0.85, "unenhanced_sommerfeld_coefficient_mJ_per_K2_per_mol_of_atoms": 2.01, "density_g_per_cm3": 5.53, "volume_Å3_per_atom": 24.14, "magnetic_order": "none", "formation_energy_with_spin_orbit_eV_per_atom": -0.508, "band_gap_with_spin_orbit_eV": 0.0, "states_at_fermi_level_with_spin_orbit_per_eV_per_atom": 0.85, "dimensions_of_bonding": 3, "is_polar": true, "nearest_neighbours_Å": {"In–In": 2.87, "In–Sn": 2.9, "Sc–In": 2.96, "Sc–Sn": 2.97}, "neighbours": {"Sc1": "3 In (1 at 2.97 and 2 at 3.27 Å), 4 Sn at 3.02 Å and 2 Sc at 3.51 Å", "Sc2": "7 In (1 at 2.96, 4 at 3.02 and 2 at 3.24 Å) and 2 Sc at 3.50 Å", "Sc3": "5 In (1 at 2.99 and 4 at 3.02 Å), 2 Sn at 3.25 Å and 2 Sc at 3.51 Å", "Sc4": "1 Sn at 2.97 Å, 6 In (4 at 3.02 and 2 at 3.24 Å) and 2 Sc at 3.50 Å", "In1 and In3": "2 In at 2.87 Å and 7 Sc at 2.97 to 3.24 Å", "In2": "2 Sn at 2.90 Å and 7 Sc (1 at 2.96, 4 at 3.02 and 2 at 3.27 Å)", "Sn": "2 In at 2.90 Å and 7 Sc (1 at 2.97, 4 at 3.02 and 2 at 3.25 Å)"}, "lowest_mixture_of_other_formulas": [{"formula": "ScIn", "space_group": "P4/mmm", "share_of_atoms": 0.417, "formation_energy_eV_per_atom": -0.556, "structure_is_from": "the Materials Project"}, {"formula": "Sc5Sn3", "space_group": "P6_3/mcm", "share_of_atoms": 0.333, "formation_energy_eV_per_atom": -0.753, "structure_is_from": "the Materials Project"}, {"formula": "ScIn2", "space_group": "Cmmm", "share_of_atoms": 0.25, "formation_energy_eV_per_atom": -0.467, "structure_is_from": "the Materials Project"}], "energy_above_that_mixture_meV_per_atom": 96}, "structure": {"cell": {"a": 4.133, "b": 4.325, "c": 10.801}, "sites": [["Sc", "1a", 0, 0, 0], ["Sc", "1b", 0, 0.5, 0.5019], ["Sc", "1c", 0.5, 0, 0.2632], ["Sc", "1d", 0.5, 0.5, 0.7637], ["In", "1a", 0, 0, 0.7249], ["In", "1b", 0, 0.5, 0.2276], ["In", "1c", 0.5, 0, 0.5401], ["Sn", "1d", 0.5, 0.5, 0.0387]], "relaxed_in": "r²SCAN", "before_relaxation": {"source": "a guess, made by putting other elements into a known structure and scaling its cell", "space_group": "Pmm2", "cell": {"a": 4.049, "b": 4.308, "c": 10.775}, "sites": [["Sc", "1a", 0, 0, 0], ["Sc", "1b", 0, 0.5, 0.4993], ["Sc", "1c", 0.5, 0, 0.2741], ["Sc", "1d", 0.5, 0.5, 0.7767], ["In", "1a", 0, 0, 0.7219], ["In", "1b", 0, 0.5, 0.2216], ["In", "1c", 0.5, 0, 0.5544], ["Sn", "1d", 0.5, 0.5, 0.0531]]}}, "notes_on_the_results": {"notes": ["No lower state came from starting with parallel or opposed spins."]}, "run_times": {"relaxation_and_ground_state": ["The learned potential PET-MAD, first guess at the structure, which DFT may not use (8 atoms): 8 s on 4 vCPUs (AMD EPYC).", "r²SCAN single point, 16 runs (8 atoms): from 13 s (160 k-points, light settings) to 37 s (160 k-points, spin-polarised, light settings) on 4 vCPUs (AMD EPYC), summing to 8.0 min.", "r²SCAN relaxation (8 atoms, 196 k-points, 7 steps): 15 s on 16 vCPUs (AMD EPYC).", "r²SCAN single point with band energies (8 atoms, 240 k-points, bands at 216 k-points): 12 s on 16 vCPUs (AMD EPYC).", "r²SCAN single point with density of states (8 atoms, 147 k-points, 1,176-point k-mesh for the density of states): 11 s on 16 vCPUs (AMD EPYC).", "r²SCAN+SOC single point with density of states (8 atoms, 147 k-points, 1,176-point k-mesh for the density of states): 42 s on 16 vCPUs (AMD EPYC).", "Together these used 54 vCPU-minutes."]}}